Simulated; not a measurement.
{"defect": "interstitial O", "place": "8.1 Å into the GaAs from interface 2, the lower cation-terminated (001) face of GaAs under Al₂O₃", "stack": "Al₂O₃ on Ga-terminated GaAs(001)", "series": ["interstitial O in a stack of Al₂O₃ on Ga-terminated GaAs(001), by its depth at interface 2, the lower cation-terminated (001) face of GaAs under Al₂O₃"], "model": "The clean cell has 257 atoms and is 11.3 × 11.3 Å in the plane. It repeats 18 Å of GaAs and 13 Å of amorphous Al₂O₃, with no vacuum. The cell is a periodic stack of 18 Å of GaAs(001), at its own r²SCAN lattice in the plane, and 13 Å of amorphous Al₂O₃, of about 3.2 g/cm³. The channel's two faces have 31 Ga–O and 2 Ga–H bonds. The film has just enough oxygen to close every shell. The learned potentials NEP89 and PET-MAD melted the film and cooled it over about 140 ps, with restraints that kept the faces' chosen bonds, the layers and a small dipole, and kept it from crystallising. It was chosen from several such quenches for a clean gap and a weak field in the channel, in r²SCAN. r²SCAN made and undid 24 defects in it, to let it settle, and relaxed its atoms and its period. A real interface has many local structures, and this is only one model.", "method": "Plane-wave PAW DFT in our DFT code, with waves that fade out about a cutoff of 510 eV and end at 561, the one k-point (¼, ¼, ¼) and 0.01 eV of Gaussian smearing. The meta-GGA r²SCAN and the screened hybrid HSE06 each relaxed all the atoms, at a fixed lattice. The learned potential PET-MAD, which knows no charge, relaxed 78 starts near this site and proposed 32 forms. Rough neutral single points, and then the relaxed states' orbitals, suggested which charges could be stable with the Fermi level between about -0.3 and 1.5 eV on HSE06's scale below. No charge past ±4 was tried, nor past ±2 in a cell that differs from the clean one only by an O atom or an added H. r²SCAN relaxed the likeliest forms, and some that were built by rule, with the charge +1, 0, −1 or −2. In each charge that it held, it also relaxed any new form among the lowest two that another learned potential found from those forms and 32 or more distortions. That search had two rounds, whose starts and forms are counted together, repeats included. The second had more and other distortions, and handed up to twice as many forms to r²SCAN. HSE06 relaxed the lowest of them and further starts, with the charge +1, 0, −1 or −2. Each charge's lowest state was then solved again, in every functional, with a free spin and a search for lower electronic states. A charge counts only if it stays at the defect. Its periodic images are removed by this study's own solution of Komsa and Pasquarello's model, with a Gaussian charge and a fitted dipole between layers of calculated permittivity, lined up at the far atoms. As a check, HSE06 relaxed each state again in a cell of twice the area, without that search. A layer's band edges are calculated apart, in the same functional on a k-mesh, and lined up by the potential at its inner atoms. They are the bulk material's, and lack a thin layer's confinement, though a monolayer's are those of the lone sheet. A crystal's have r²SCAN's shift from spin–orbit coupling, which nothing else has, and a glass's lie in the tails of its bands. No energy has vibrations or temperature.", "known_errors": "Against 10 measured levels of dangling bonds at Si and SiC under SiO₂, HSE06 was 0.58 eV off on average (28% of the gap). That failed our check, as it did no better between like cases than predicting no change. On Si its +1/0 levels were on average 0.31 eV too low (28%), and its 0/−1 levels 0.13 eV too high (12%). On SiC those of a C adatom over a second-layer C, which may not be the measured centre, were 2.01 eV too high (62%). Against 46 measured levels of main-group defects in bulk crystals, placed in the middle of such stacks' channels, HSE06 gave a value for 43, and was 0.13 eV off on average (7% of the gap). That missed our marks, but beat predicting no change between like cases. Against 24 measured levels of transition metals placed likewise, HSE06 was 0.18 eV off on average (13% of the gap). That passed our check. Against 9 measured levels in insulators, which are less surely assigned, HSE06 gave a value for 7, and was 0.54 eV off on average (8% of the insulator's calculated gap), mostly too low. That missed our marks, but beat predicting no change between like cases. Against 36 measured valence offsets at insulators, HSE06 was 0.73 eV off on average (36% of their size), mostly too low. That missed our marks, but beat predicting no change between like cases. HSE06's isotropic hyperfine couplings were a median of 22% from 9 measured ones. That missed our marks, but beat predicting no change between like cases. This stack's HSE06 barrier for holes from GaAs into amorphous Al₂O₃, as a mean over its interfaces, is 0.04 eV (1%) under the median of 3 laboratories' measurements, which span 0.7 eV. This stack's HSE06 barrier for electrons from the valence edge of GaAs into amorphous Al₂O₃, as a mean over its interfaces, is 0.83 eV (24%) under the median of 2 laboratories' measurements. A 4×4 k-mesh moved r²SCAN's formation energies of seven defects by up to 0.03 eV (about 1%) in a stack on Si that is 12 Å wide, and a Si vacancy's by 0.18 eV (about 5%) in one of 11 Å. The search for forms had one round unless the method says two, and it can miss a lower one, above all in a glass. After one round, a harder search put some charge over 0.1 eV lower in r²SCAN in 18 of 70 random defects, by 0.55 eV on average (19% of those formation energies) and up to 1.3. After two, a third round did so in 8 of 50 others, by 0.47 eV on average (23% of those formation energies) and up to 1.0. A state with fewer than two unpaired electrons had our DFT code's light search for lower electronic states, and its standard one lowered none of 180 such states. In 139 defects, VASP's r²SCAN levels on the same structures differed by 0.02 eV on average (0.8% of the first layer's HSE06 gap).", "notes": ["At a level outside the gap of GaAs, one of the two charges would in time give its carrier to those bands. It stays at the defect here, since this thin cell's gap is wider or its own atoms hold it."], "conventions": "Edges, levels and orbitals count from each functional's own valence edge of GaAs, where that layer comes nearest to the defect. A formation energy has the Fermi level there, and exchanges atoms with O₂ molecules. Atoms keep their numbers in the clean stack. The near atoms' places count from the defect's centre, with z across the layers. Each is at its periodic image nearest that, so a bond may cross the cell's edge. An IAO charge is an atom's charge in our DFT code's intrinsic atomic orbitals. A distortion includes any shift of whole layers against each other, which so small a cell can exaggerate.", "band_edges_eV": {"HSE06": {"GaAs": {"valence": 0.0, "conduction": 1.25}, "amorphous Al₂O₃": {"valence": -2.8, "conduction": 2.64}}, "HISS": {"GaAs": {"valence": 0.0, "conduction": 1.62}, "amorphous Al₂O₃": {"valence": -3.3, "conduction": 3.21}}, "TASK": {"GaAs": {"valence": 0.0, "conduction": 1.56}, "amorphous Al₂O₃": {"valence": -2.35, "conduction": 3.76}}, "r²SCAN": {"GaAs": {"valence": 0.0, "conduction": 0.85}, "amorphous Al₂O₃": {"valence": -2.18, "conduction": 2.19}}, "G₀W₀ from HSE06, in the bulk crystal, on HSE06's scale, with no like correction to the defect's levels": {"known_error": "G₀W₀'s edges aren't shown to be better than the hybrids'. It has no vertex terms or vibrations, its gap of Si is 1.41 eV, or 26% over the 1.12 measured at room temperature, and a start from r²SCAN made seven crystals' gaps 6 to 15% narrower.", "GaAs": {"valence": -0.58, "conduction": 0.91}}}, "lowest held charges as the Fermi level rises through the gap of GaAs": {"HSE06": ["0", "−2"], "HISS": ["0", "−2"], "TASK": ["0", "−2"], "r²SCAN": ["0"]}, "charge_transition_levels": [{"charges": "0/−1", "eV": {"HSE06": 2.22, "HISS": 2.7, "TASK": 2.17}, "against GaAs": {"over the conduction edge": ["HSE06", "HISS", "TASK"]}, "in_HSE06": {"both_charges_can_be_the_lowest": false, "mass_weighted_distortion_angstrom_root_u": 13.1, "note": "The two charges differ in their bonds, so the distortion and any relaxation energy include that rebonding, which may have a barrier.", "from the edges of GaAs, eV": {"over_valence": 2.22, "under_conduction": -0.97}, "from the edges of amorphous Al₂O₃, eV": {"over_valence": 5.02, "under_conduction": 0.42}, "eV in a cell of twice the area": 2.2}}, {"charges": "0/−2", "eV": {"HSE06": 1.21, "HISS": 1.51, "TASK": 1.16, "r²SCAN": 0.92}, "against GaAs": {"in the gap": ["HSE06", "HISS", "TASK"], "over the conduction edge": ["r²SCAN"]}, "in_HSE06": {"both_charges_can_be_the_lowest": true, "mass_weighted_distortion_angstrom_root_u": 13.2, "note": "The two charges differ in their bonds, so the distortion and any relaxation energy include that rebonding, which may have a barrier.", "from the edges of GaAs, eV": {"over_valence": 1.21, "under_conduction": 0.04}, "from the edges of amorphous Al₂O₃, eV": {"over_valence": 4.02, "under_conduction": 1.42}, "eV in a cell of twice the area": 1.16}}, {"charges": "−1/−2", "eV": {"HSE06": 0.21, "HISS": 0.32, "TASK": 0.15}, "against GaAs": {"in the gap": ["HSE06", "HISS", "TASK"]}, "in_HSE06": {"both_charges_can_be_the_lowest": false, "from the edges of GaAs, eV": {"over_valence": 0.21, "under_conduction": 1.04}, "from the edges of amorphous Al₂O₃, eV": {"over_valence": 3.01, "under_conduction": 2.43}, "at the fixed atoms of charge −1": {"vertical_level_eV": 0.43, "relaxation_energy_eV": 0.23}, "eV in a cell of twice the area": 0.11}}], "U = E(q+1) + E(q−1) − 2E(q), in eV, by q": {"−1": {"HSE06": -2.01, "HISS": -2.38, "TASK": -2.02}}, "charge_states": [{"charge": "0", "in_HSE06": {"net_spin_moment_mu_B": 0, "atoms": [{"atom": "O258", "bonds_angstrom": {"As42": 1.742, "Ga52": 1.809}, "bond_angles_degrees": [138.0], "iao_charge": -0.82}, {"atom": "As42", "bonds_angstrom": {"O258": 1.742, "Ga39": 2.444, "Ga53": 2.451, "Ga34": 2.454}, "bond_angles_degrees": [84.3, 102.6, 114.3, 115.5, 117.2, 118.2], "iao_charge": 0.49, "iao_charge_in_the_clean_stack": -0.08}, {"atom": "Ga52", "bonds_angstrom": {"O258": 1.809, "As57": 2.416, "As43": 2.421, "As60": 2.434}, "bond_angles_degrees": [89.4, 98.1, 113.1, 115.8, 117.0, 120.4], "iao_charge": 0.37, "iao_charge_in_the_clean_stack": 0.08}], "new_bonds_angstrom": {"As42–O258": 1.74, "Ga52–O258": 1.81}, "broken_bonds_angstrom": {"As42–Ga52": 3.32}, "largest_move_of_a_host_atom_angstrom": {"within 5 Å": 0.46, "beyond": 0.16}, "included_correction_for_periodic_images_eV": 0.0, "near_atoms_angstrom": {"O258": [0.0, 0.0, 0.0], "As42": [0.53, -1.41, -0.88], "Ga52": [-1.37, 0.47, 1.08], "Ga39": [1.81, 0.21, -2.2], "As60": [0.18, 1.78, 2.43], "As43": [-2.7, 1.67, -0.54], "Ga53": [1.71, -2.7, 0.83], "As47": [3.03, 1.59, -0.58], "Ga55": [1.62, 3.02, 0.88], "Ga34": [-1.24, -2.65, -2.04], "As57": [-2.63, -1.22, 2.27], "Ga36": [-1.15, 2.98, -1.91], "As28": [0.23, 1.65, -3.46], "As61": [3.02, -1.19, 2.28], "Ga71": [1.61, 0.27, 3.71], "As44": [0.23, 4.45, -0.53], "Ga35": [-4.03, 0.2, -2.01]}}, "change of HSE06's formation energy in a cell of twice the area, eV": 0.12, "higher_forms_without_the_electronic_search": {"r²SCAN": [{"eV_higher": 0.03, "net_spin_moment_mu_B": 0, "new_bonds_angstrom": {"As25–O258": 1.75, "Ga35–O258": 1.81}, "broken_bonds_angstrom": {"As25–Ga35": 3.32}}, {"net_spin_moment_mu_B": 0, "new_bonds_angstrom": {"Ga35–O258": 1.81, "As43–O258": 1.76}, "broken_bonds_angstrom": {"Ga35–As43": 3.32}}]}}, {"charge": "−1", "in_HSE06": {"net_spin_moment_mu_B": 1, "atoms": [{"atom": "O258", "bonds_angstrom": {"Ga36": 1.939, "Ga39": 2.001, "Ga52": 2.08, "Ga55": 2.229}, "bond_angles_degrees": [107.6, 108.2, 109.0, 110.1, 110.1, 111.7], "iao_charge": -0.8}, {"atom": "As27", "bonds_angstrom": {"Ga18": 2.421, "Ga19": 2.48, "Ga33": 2.48, "Ga36": 2.807}, "bond_angles_degrees": [105.3, 105.9, 108.8, 111.3, 111.5, 113.6], "iao_charge": -0.03, "iao_charge_in_the_clean_stack": -0.08}], "new_bonds_angstrom": {"Ga36–O258": 1.94, "Ga39–O258": 2.0, "Ga52–O258": 2.08, "Ga55–O258": 2.23}, "largest_move_of_a_host_atom_angstrom": {"within 5 Å": 0.44, "beyond": 0.08}, "hirshfeld_spins": {"As27": 0.31, "As29": 0.09, "As28": 0.07, "As30": 0.06}, "hyperfine_couplings_MHz": [{"atom": "As27", "isotope": "As-75", "isotropic": 174.0, "principal_values": [52.0, 54.0, 415.9]}, {"atom": "As29", "isotope": "As-75", "isotropic": 40.1, "principal_values": [6.1, 6.8, 107.5]}, {"atom": "As28", "isotope": "As-75", "isotropic": -2.3, "principal_values": [-34.5, -32.8, 60.5]}, {"atom": "As9", "isotope": "As-75", "isotropic": 21.2, "principal_values": [1.8, 2.1, 59.6]}], "localised_orbitals": [{"eV": 0.35, "spin": "down", "filling": 0.0, "share_on_the_near_atoms": 0.53, "largest_shares": {"As27": 0.26, "As29": 0.07, "As28": 0.07, "As30": 0.05}}], "included_correction_for_periodic_images_eV": 0.05, "near_atoms_angstrom": {"Ga52": [-0.97, 0.44, 0.62], "As42": [0.23, -1.33, -0.59], "O258": [0.21, 1.63, -0.61], "Ga39": [1.39, 0.49, -1.76], "As60": [0.22, 1.66, 2.39], "Ga53": [1.65, -2.66, 0.87], "As43": [-2.77, 1.64, -0.58], "Ga55": [1.49, 2.9, 0.7], "Ga36": [-0.91, 2.8, -1.68], "As57": [-2.5, -1.1, 2.14], "Ga34": [-1.23, -2.65, -2.0], "As47": [3.19, 1.63, -0.55], "As28": [0.2, 1.71, -3.61], "As61": [3.06, -1.2, 2.29], "Ga71": [1.66, 0.25, 3.74], "Ga35": [-4.07, 0.19, -2.04], "As44": [0.24, 4.62, -0.53], "As27": [-2.6, 4.33, -3.31], "Ga19": [-3.97, 2.97, -4.87], "Ga33": [-4.02, -5.47, -1.97], "Ga18": [-1.13, -5.58, -4.61]}}, "change of HSE06's formation energy in a cell of twice the area, eV": 0.1}, {"charge": "−2", "in_HSE06": {"net_spin_moment_mu_B": 0, "atoms": [{"atom": "O258", "bonds_angstrom": {"Ga39": 2.036, "Ga52": 2.056, "Ga55": 2.065, "Ga36": 2.069}, "bond_angles_degrees": [109.1, 109.2, 109.3, 109.7, 109.8, 109.8], "iao_charge": -0.8}], "new_bonds_angstrom": {"Ga36–O258": 2.07, "Ga39–O258": 2.04, "Ga52–O258": 2.06, "Ga55–O258": 2.06}, "largest_move_of_a_host_atom_angstrom": {"within 5 Å": 0.42, "beyond": 0.11}, "included_correction_for_periodic_images_eV": 0.18, "near_atoms_angstrom": {"Ga52": [-0.95, 0.44, 0.61], "As42": [0.24, -1.33, -0.59], "O258": [0.24, 1.64, -0.57], "Ga39": [1.4, 0.48, -1.77], "As60": [0.22, 1.65, 2.42], "Ga55": [1.42, 2.82, 0.63], "As43": [-2.74, 1.62, -0.57], "Ga53": [1.65, -2.67, 0.86], "As57": [-2.49, -1.12, 2.14], "Ga36": [-0.97, 2.85, -1.74], "Ga34": [-1.23, -2.66, -2.0], "As47": [3.2, 1.62, -0.56], "As28": [0.2, 1.7, -3.57], "As61": [3.06, -1.21, 2.29], "Ga71": [1.67, 0.23, 3.74], "Ga35": [-4.07, 0.2, -2.02], "As44": [0.23, 4.61, -0.54]}}, "change of HSE06's formation energy in a cell of twice the area, eV": 0.0, "higher_forms_without_the_electronic_search": {"r²SCAN": [{"eV_higher": 0.08, "net_spin_moment_mu_B": 0, "new_bonds_angstrom": {"Ga34–O258": 2.03, "Ga35–O258": 2.06, "Ga49–O258": 2.08, "Ga52–O258": 2.07}}]}}], "to_add_to_HSE06's_formation_energies_eV": {"with O from amorphous Al₂O₃ that is in equilibrium with the element Al": 5.0}, "charges_tried_and_not_held": {"HSE06": {"+1": "a hole lay in the stack's own filled states, wholly or in part"}, "r²SCAN": {"+1": "a hole lay in the stack's own filled states, wholly or in part", "−1": "a hole lay in the stack's own filled states, wholly or in part"}}, "agreement_of_the_functionals": {"formation_energies_of_one_sign": "3 of 3"}, "run_times": ["r²SCAN relaxation in our DFT code, 11 runs (257 to 258 atoms): 99 to 750 s each on 16 vCPUs (AMD EPYC, Intel Xeon).", "search of the defect's forms with the learned potential PET-MAD, 2 runs (258 atoms): 265 to 393 s each on 16 vCPUs (AMD EPYC).", "r²SCAN single point with a search for lower states in our DFT code, 3 runs (257 to 258 atoms): 109 to 379 s each on 32 vCPUs (AMD EPYC, Intel Xeon).", "r²SCAN rough single points on the proposed forms in our DFT code, 8 runs (258 atoms): 134 to 202 s each on 16 vCPUs (AMD EPYC).", "relaxations with a learned potential, and not DFT, 4 runs (258 atoms): 7 to 9 s each on one shared H100.", "r²SCAN relaxation in our DFT code, 4 runs (257 to 258 atoms): 13 to 16 s each on one H100.", "HSE06 relaxation in our DFT code, 2 runs (257 to 514 atoms): 25 to 57 s each on one H200.", "HSE06 single point with a search for lower states in our DFT code (257 atoms): 46 s on one H200.", "HSE06 relaxation in our DFT code, 8 runs (258 to 515 atoms): 19 to 155 s each on one H100.", "HSE06 single point with a search for lower states in our DFT code, 4 runs (258 atoms): 48 to 64 s each on one H100.", "HISS single point with a search for lower states in our DFT code, 3 runs (258 atoms): 63 to 72 s each on one H100.", "HISS single point with a search for lower states in our DFT code (257 atoms): 120 s on one H200.", "TASK single point with a search for lower states in our DFT code, 3 runs (258 atoms): 18 to 19 s each on one H100.", "TASK single point with a search for lower states in our DFT code (257 atoms): 106 s on 32 vCPUs (AMD EPYC)."]}